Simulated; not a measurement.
{"formula": "Rb2YNpSe4", "space_group": "P2/m", "property": "magnetic ordering temperature, exchange couplings and magnons", "method": {"name": "r²SCAN+rVV10 fit to collinear orders' energies, with a classical Monte Carlo", "program": "The DFT code and UppASD 6.0.2", "known_error": "Our tests had too few crystals with such spins to give its error."}, "notes": ["These values belong to the calculated collinear order, which may well not be the real one, and another order would have others.", "The couplings are from the energies of collinear orders, with the relaxed crystal held. 16 runs were made, in cells of up to 32 atoms. The k-meshes have 20 to 48 points.", "The Curie–Weiss temperature is much rougher than an ordering temperature, and can have the wrong sign where couplings compete.", "With the same couplings, quantum spins S would have mean-field and Curie–Weiss temperatures (S + 1)/S times as large as these classical ones.", "The remaining notes are on the crystal's structure and ground state.", "A partly filled 5f shell has several states in r²SCAN, and a calculation can end in one that is up to 0.1 eV per atom above the lowest, with another gap and another ranking of the magnetic orders.", "The ground state's moments on neptunium are the spins alone, without the orbital moments that spin–orbit coupling brings. The real moments on neptunium, and their order, may be quite different, or they may vanish.", "r²SCAN puts the filled 5f levels of neptunium too high and the empty ones too low, so the real gap may be much wider than r²SCAN's.", "The ground state's two gaps alone don't show whether spin–orbit coupling has inverted the bands.", "With spin–orbit coupling a gap in r²SCAN+rVV10 is usually too narrow, unless the bands are inverted, so it needn't be nearer the real one than the gap without.", "r²SCAN+rVV10 can choose the wrong magnetic order, or give one to a crystal that really has none."], "caution": "Some of these results are doubtful; see the notes after them.", "structure": {"cell": {"a": 7.388, "b": 4.264, "c": 8.277, "beta": 107.35}, "sites": [["Rb", "1a", 0, 0, 0], ["Rb", "1e", 0.5, 0.5, 0], ["Y", "1f", 0, 0.5, 0.5], ["Np", "1g", 0.5, 0, 0.5], ["Se", "2m", 0.2272, 0, 0.6989], ["Se", "2n", 0.2605, 0.5, 0.2992]], "relaxed_in": "r²SCAN+rVV10", "starting_structure": "a calculated one from the Alexandria database"}, "values": {"curie_temperature_K": null}, "ground_state": {"method": "r²SCAN+rVV10", "program": "dft", "energy_above_hull_meV_per_atom": 3, "magnetic_order": "ferromagnetic", "kind_of_order_is_decided_in_this_method": false}, "notes_on_the_results": {"notes": ["The fit is too poor for any of the figures below to be given as a value. Such a misfit comes from couplings of more than two spins, from orbitals that are filled differently in different orders, or from longer couplings than could be fitted.", "They are fitted to E = −Σ J e·e over pairs of unit vectors, so a positive J favours parallel spins. There are 5 couplings, out to 8.5 Å, which take in those of longer bonds. Of the couplings, 4 are too small to tell from none, and taken as none. The fit misses the energies by 39 meV per spin, where those energies span 210 meV per spin. The spins are Np 4.0 μB, by the orders' net moments. Spin–orbit coupling is left out, and the functional describes the f moments of Np badly, so what follows may be far from the truth.", "The chief couplings in meV, each with the first atom's number of such neighbours: Np–Np +51.8 (2 at 8.53 Å).", "All of one atom's couplings add up to: Np +104 meV.", "In the model this order is stable against every small turn, so no spiral, canting or other order lies lower.", "In a classical Monte Carlo (UppASD) it orders at 11 K, against 401 K in mean field. Its couplings of over a twentieth of the strongest join the spins only into chains. The Monte Carlo's figure then rests on what little holds the order together, and on the shape of the sample that was simulated, so it isn't given as a value. Whether and where the real crystal orders would also depend on quantum fluctuations and on the anisotropy, which is left out. The Curie–Weiss temperature is +401 K for these classical spins.", "Magnons, by UppASD's linear spin-wave theory without anisotropy: their band is 100 meV wide, and the long waves depend too much on distant couplings to be settled.", "The remaining notes are on the crystal's structure and ground state.", "The magnetic order is undecided, since the lowest states are too close to rank with confidence.", "The gap depends on the order: in r²SCAN+rVV10 and on the same k-points, another state, with opposed spins and no net moment, has a gap that is 0.36 eV wider."]}, "run_times": {"this_property": ["r²SCAN+rVV10 single point, 16 runs (spin-polarised): from 89 s (16 atoms, 40 k-points) to 7.3 min (32 atoms, 24 k-points) on 16 vCPUs (Intel Xeon), summing to 50 min.", "UppASD, classical Heisenberg Monte Carlo temperature scan with the model's ground state and spin waves (1 spin and 1 coupling per cell, supercells of some thousands of spins): 17 s on 16 vCPUs (Intel Xeon).", "Together these used 14 vCPU-hours."]}}